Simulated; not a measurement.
{"formula": "TbFe6Sn6", "space_group": "Cmcm", "property": "magnetic ground state among collinear orders", "method": {"name": "r²SCAN", "program": "our DFT code", "known_error": "On metals of V to Ni other than oxides and halides in our tests, it told rightly whether a magnet has a net moment or is an antiferromagnet in 82 of 96, made strong magnets' net moments 14% too large on average, and gave moments to 13 of 22 that have no magnetic order. Its competing phases and elements may have used any of our builds. Put on one zero, their energies agreed within 0.13 meV per atom in nine of ten, but about one magnetic run in fifty ended in another state."}, "notes": ["The moments are spins alone, and a site's is that within a sphere whose radius is about 0.4 of its atom's shortest bond.", "A label such as Fe1 counts that element's sites, in the structure's order.", "Tb is calculated as trivalent, with its 4f electrons held in the core, so their moment and levels are left out. Its PAW file is pslibrary's, regenerated with an added f projector that was set by agreement with VASP.", "r²SCAN puts the magnetic metals Cr, Fe and Co too low in energy beside many of their compounds, so one that has been made can seem unstable, most of all where that element is among its competing phases. r²SCAN puts grey tin, the reference for Sn, about 0.1 eV per atom too far below white tin, the metal (against the real difference in Mehl et al., arXiv:2010.07168). So a metal's formation energy can be about 0.1 eV too high for each Sn atom, as our fit to measured intermetallics also finds, with a wide scatter. That changes its energy above the hull only where elemental Sn is a competing phase.", "Plain r²SCAN's moments in the antiferromagnetic metals that we tested were about right where the measured ones are large, but 1 to 2 μB too high where those are about 2 μB or less. Plain r²SCAN also gives moments, small or large, to many metals that have no magnetic order.", "It has no run with spin–orbit coupling, since our DFT code can't add it with our PAW files that hold 4f electrons in the core, and we run VASP with it for magnetic cells of at most 48 atoms, where this one has 52."], "caution": "Some of these results are doubtful; see the notes after them.", "structure": {"cell": {"a": 8.969, "b": 18.713, "c": 5.424}, "sites": [["Tb", "4c", 0, 0.1283, 0.25], ["Fe", "8d", 0.25, 0.25, 0], ["Fe", "8e", 0.2468, 0, 0], ["Fe", "8g", 0.247, 0.8751, 0.25], ["Sn", "4c", 0, 0.2956, 0.25], ["Sn", "4c", 0, 0.46, 0.25], ["Sn", "4c", 0, 0.7893, 0.25], ["Sn", "4c", 0, 0.9581, 0.25], ["Sn", "8g", 0.1637, 0.6247, 0.25]], "relaxed_in": "r²SCAN", "starting_structure": "a measured one from the Crystallography Open Database"}, "values": {"magnetic_order_without_4f_moments": "antiferromagnetic", "kind_of_order_is_decided_in_this_method": false, "net_moment_without_4f_moments_μB_per_formula_unit": 0.0, "site_moments_without_4f_moments_μB": {"Fe1": [2.71, -2.71], "Fe2": [2.72, -2.72], "Fe3": [2.73, -2.73], "Sn5": [0.03, -0.03]}, "list_of_orders": [{"order": "the ground state's order (spins opposed in none of the Fe2–Fe3 pairs at 2.70 Å, none of the Fe1–Fe3 pairs at 2.71 Å and all of the Fe2–Fe2 pairs at 4.45 Å)", "energy_meV_per_magnetic_atom": -1.1}, {"order": "parallel spins", "energy_meV_per_magnetic_atom": 0}, {"order": "spins opposed in none of the Fe2–Fe3 pairs at 2.70 Å, all of the Fe1–Fe3 pairs at 2.71 Å and all of the Fe2–Fe2 pairs at 4.45 Å", "energy_meV_per_magnetic_atom": 109}, {"order": "spins opposed in all of the Fe2–Fe3 pairs at 2.70 Å, none of the Fe1–Fe3 pairs at 2.71 Å and all of the Fe2–Fe2 pairs at 4.45 Å", "energy_meV_per_magnetic_atom": 115}]}, "ground_state": {"method": "r²SCAN", "program": "our DFT code", "energy_above_hull_meV_per_atom": 70}, "notes_on_the_results": {"notes": ["By their coarse meshes of k-points, the list's energies can be several meV off.", "The magnetic order is undecided, since the lowest states are too close to rank with confidence. One of them has a net moment of 14.8 μB per formula unit, and the values are for another. Spins are parallel out to 2.71 Å, and opposed in all of the Fe2–Fe2 pairs at 4.43 Å and in all of the Fe3–Fe3 pairs at 4.43 Å. The spins form alternating (100) layers, 4.5 Å apart.", "This is the lowest state found from 28 collinear starts. The list's distances and energies, per Fe, are from rougher runs with fewer k-points, on the structure relaxed from parallel spins. With the two compared states relaxed and with the full k-points, this state lies 1.7 meV per Fe below parallel spins. The list leaves out further states, from +114 up."]}}